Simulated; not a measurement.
{"fragment": "CNH2", "formula": "CH2N", "face": "tetragonal WSi₂(112)", "about": "Part of a network of reactions for the thermal atomic layer deposition of WSi2 on itself. The slab was cut from the crystal at rev-vdW-DF2's lattice (a = 3.226, c = 7.858 Å), and is 8.4 Å thick, with its lowest 57% of atoms held and Si outermost. In rev-vdW-DF2 it had the lowest surface energy of 19 endings of 9 low-index faces that aren't polar, each in its smallest cell, at chemical potentials midway between those of the film's equilibria with its two neighbouring solids. In rev-vdW-DF2's tests of this slab with Cl, CO and an adatom, a finer k-mesh than the energies' moved an energy of adsorption by up to 0.005 eV (0.3%), a wider cell (where the site was the same) by 0.04 eV (2.4%), and more held layers by 0.09 eV (5.5%), where the percentages are of those energies' mean size. Its outer atoms shift off their symmetric places, in patterns that lie within 0.02 eV a cell of one another. The film is taken to be this form of the crystal, though it may grow in another, or be amorphous.", "method": "Plane-wave PAW DFT. rev-vdW-DF2 made the structures and vibrations, from starts that learned potentials proposed, and r²SCAN+rVV10, optB88-vdW and RPBE are single points on those structures. optB88-vdW is close kin to rev-vdW-DF2, so their agreement shows little, and RPBE has no dispersion, so it binds large fragments too weakly. A star marks what is adsorbed. Each fragment is alone in its cell on a clean face, where a film that grows is crowded and rough. Energies are electronic, with no zero-point energy unless they say so. The slab is W24Si60, with its lowest 48 atoms held, in a cell of 1.24 nm² by 25 Å, with a dipole correction. Its k-mesh is 2×2 shifted for structures and 3×3 for energies, which are extrapolated from a Gaussian smearing of 0.2 eV. Each energy had a search for lower electronic states. rev-vdW-DF2's also tested for a magnet, and the other methods have spin only where it found one. Free molecules and solids were relaxed in rev-vdW-DF2 too, in cells and meshes of their own, and each method has one cutoff for them and the slab. Atoms count as bonded within 1.22 times the sum of their covalent radii plus 0.1 Å, and hollows of different stacking aren't told apart. Wavenumbers are with the slab held still, so by the reduced mass the stretch of a bond to one of its atoms is too low, by up to about half where that atom is much the lighter.", "search": "The learned potential PET-MAD relaxed 40 starts, which were made by docking it at random sites. It then tried 16 changes to the lowest. Another learned potential relaxed 96 more starts. DFT relaxed 5 of the proposed structures.", "known_errors": ["Against 9 binding energies of H, O and small molecules on Ru, Rh and Ir, derived from measurements, the mean absolute error was 0.33 eV (29% of the mean size) in rev-vdW-DF2, 0.49 (43%) in r²SCAN+rVV10, 0.33 (29%) in optB88-vdW and 0.29 (25%) in RPBE. In rev-vdW-DF2, all of them were too strong. RPBE's error is mostly that of NH₃ and two alkanes, which it binds too weakly or not at all. In rev-vdW-DF2, 7 differences between them of over 0.2 eV (0.61 on average) were 25% off, and 100% had the right sign. So rev-vdW-DF2 missed our pass mark (0.2 eV and 25%, with differences under 50% off and 85% right in sign). Trends between faces are barely tested. No measured case had a halogen, a precursor or a large ligand, or was on Mo or a compound.", "A random 75 early fragments were searched again, about three times as hard and from another seed. In rev-vdW-DF2 that found a state over 0.1 eV lower (3% of a mean formation energy) in 6 of them, by at most 0.8 eV. The larger ones among them had had about 50 to 65 starts on PET-MAD, where later ones have 112."], "formation_energy_eV": {"reaction": "CH4(g) + NH3(g) → CNH2* + 2.5 H2(g)", "rev-vdW-DF2": 1.58, "r²SCAN+rVV10": 1.76, "optB88-vdW": 1.56, "RPBE": 2.23, "range": "0.67 eV, 38% of their mean size (0.20 eV without RPBE)", "signs": "agree"}, "in_rev-vdW-DF2": {"bonded": "C to 2 Si and 1 W", "bonds_to_the_slab_Å": {"C1–Si(s)": [1.84, 1.88], "C1–W(s)": [2.41]}, "own_bonds_Å": {"C1–N2": 1.39, "N2–H3": 1.02, "N2–H4": 1.02}, "bader_charge_e": -1.42, "bader_charges_e": {"C1": -1.13, "N2": -1.03, "H3": 0.37, "H4": 0.37}, "work_function_eV": {"clean": 4.63, "with_it": 4.28}, "d_band_centre_of_the_bonded_atoms_when_clean_eV": -0.31, "largest_move_of_a_slab_atom_Å": 0.48, "wavenumbers_cm-1": "124 196 297 327 395 504 642 1163 1199 1591 3398 3498", "poses_and_their_eV_above_it_on_the_structures_mesh": [["C to 2 Si and 1 W", 0.0], ["C to 2 Si and 1 W", 0.02], ["C to 1 Si and 1 W", 0.22], ["C to 2 Si and 1 W; N to 1 W", 0.31]], "structure_Å": "C1 0.00 0.00 0.65; N2 -0.40 -0.23 1.96; H3 0.24 -0.77 2.55; H4 -1.37 -0.48 2.11; W(s) -0.08 -1.55 -1.20; Si(s) -1.04 0.97 -0.52; Si(s) 1.78 -0.01 0.07"}, "run_times": ["a search for a fragment's poses with the learned potential PET-MAD (88 atoms): 213 s on 16 vCPUs (AMD EPYC).", "relaxations with a learned potential, and not DFT (88 atoms): 11 s on one shared H100.", "rev-vdW-DF2 relaxation of a slab, 6 runs (84 to 88 atoms): 26 to 292 s each on 16 vCPUs (AMD EPYC, Intel Xeon).", "rev-vdW-DF2 single point on a slab, with a search for lower electronic states, 3 runs (84 to 88 atoms): 16 to 226 s each on 16 vCPUs (AMD EPYC).", "r²SCAN+rVV10 single point on a slab, with a search for lower electronic states, 2 runs (84 to 88 atoms): 82 to 100 s each on 16 vCPUs (AMD EPYC).", "optB88-vdW single point on a slab, with a search for lower electronic states, 2 runs (84 to 88 atoms): 29 to 57 s each on 16 vCPUs (AMD EPYC).", "RPBE single point on a slab, with a search for lower electronic states, 2 runs (84 to 88 atoms): 19 to 35 s each on 16 vCPUs (AMD EPYC).", "rev-vdW-DF2 force constants of an adsorbate by finite differences in the DFT code (88 atoms): 310 s on 16 vCPUs (AMD EPYC)."]}